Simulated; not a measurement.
{"formula": "MoN", "space_group": "P-6m2", "property": "dilute substitutional solute", "of": {"solute": "Ba", "on_the_site_of": "Mo"}, "method": {"name": "r²SCAN supercell, relaxed in a fixed cell and corrected for its strain", "program": "dft", "known_error": "In pure non-magnetic metals, plain r²SCAN missed 22 measured heats of solution by 0.13 eV on average and up to 0.5, 32 changes of volume by 0.6 Å³ and up to 3.8, with transition metals' the worst, and 18 bindings with a vacancy by 0.07 eV and up to 0.2, and all three heats at saturation were 0.3 to 0.7 eV too high; no compound was checked."}, "notes": ["One atom of Ba took the place of one of Mo in a supercell of 64 atoms that repeats every 9.5 Å, and the atoms were relaxed in the fixed cell."], "caution": "The crystal's structure or ground state is in some doubt; see the notes after the results.", "structure": {"cell": {"a": 2.862, "c": 2.84}, "sites": [["Mo", "1a", 0, 0, 0], ["N", "1d", "1/3", "2/3", 0.5]], "relaxed_in": "r²SCAN", "starting_structure": "a calculated one from the Open Quantum Materials Database"}, "values": {"replaces": "Mo", "heat_of_solution_from_its_element_eV": 4.34, "chemical_potential_of_the_replaced_atom_for_that_heat_from_its_element_eV": 0.0, "heat_of_solution_at_saturation_eV": 5.8, "change_of_volume_Å3_per_solute_atom": 17.2}, "ground_state": {"method": "r²SCAN", "program": "dft", "energy_above_hull_meV_per_atom": 140, "magnetic_order": "none"}, "notes_on_the_results": {"notes": ["Its heat of solution on Mo is 4.34 eV, counted from bcc Ba (space group Im-3m). By these energies the host lies above a mixture of other phases, and so can't grow in equilibrium. The conditions that those would set stand in for its growth, with a chemical potential, counted from the element at 0 K, of 0.00 eV for Mo. At saturation the heat on Mo is 5.80 eV, with chemical potentials, counted from the elements at 0 K, of −1.45 eV for Ba and 0.00 eV for Mo, in equilibrium with elemental Mo, solid Mo₅N₆ (structure by analogy) and solid Ba₅Mo₂N₇ (structure by analogy). That heat depends on how stable solid Mo₅N₆ and solid Ba₅Mo₂N₇ really are, for which only a predicted structure was used. The higher the heat at saturation, the less dissolves there. The other elements' sites weren't calculated, and may be cheaper. The host lies 140 meV per atom above its competing phases of other formulas, and is taken as level with them for the chemical potentials, which is a convention: setting them by the host and some of those phases could move a heat by many times that much.", "Relaxing moves the nearest atoms: 6 N by 0.25 Å outwards. The Ba stays on the site, and as nearest neighbours has 6 N at 2.43 Å. By the cell's stress and the host's bulk modulus, each atom of Ba would swell the crystal by 17.2 Å³, or 171% of a mean atom's volume. For the fixed cell's strain, 0.35 eV has been taken off its energy there. For a large misfit, larger cells changed the heats by up to 0.2 eV in our three tests, and may change them by more. This state has no moments, and no run started with one on the solute.", "No site between the atoms was calculated. The cell was relaxed again after the Ba had been pushed 0.3 Å off its place, so that no symmetry could hold it. That gained no more than 0.02 eV. A lower form may still have been missed. Zero-point motion and the entropy of vibrations are left out.", "The remaining notes are on the crystal's structure and ground state.", "Another structure of this formula, a measured one (COD 1532798) in space group P6_3mc, lies 107 meV per atom below the crystal."]}, "run_times": {"this_property": ["Choice of a supercell: 4 s on 16 vCPUs (AMD EPYC).", "r²SCAN single point (2 atoms, 6,912 k-points): 7 s on 4 vCPUs (Intel Xeon 6975P-C).", "r²SCAN single point, 2 runs (2 atoms, 6,912 k-points): 12 to 14 s each on 4 vCPUs (AMD EPYC).", "r²SCAN single point, 2 runs (64 atoms): 43 s (3×3×3 k-mesh, spin-polarised) and 2.0 min (6×6×6 k-mesh) on 16 vCPUs (AMD EPYC).", "r²SCAN relaxation in a fixed cell, 3 runs (64 atoms, 3×3×3 k-mesh): from 38 s (5 steps) to 81 s (8 steps) on 16 vCPUs (AMD EPYC), summing to 2.6 min.", "Together these used 89 vCPU-minutes.", "Its runs, timed or not, include those on the perfect crystal, but not any shared ones behind its elements' energies and its competing phases."]}}